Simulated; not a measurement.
{"formula": "Zr4CuSnC2", "space_group": "P-6m2", "property": "plasma frequency and Fermi velocity", "method": {"name": "r²SCAN", "program": "The DFT code and BoltzTraP2 26.3.1", "known_error": "In our tests on 28 metals, its plasma frequencies missed the measured ones by 13% in the median and were mostly too high, most of all in the magnets Fe and FeSn, at 1.7 and 2.6 times the measured."}, "notes": ["BoltzTraP2 interpolated the bands from 300 irreducible k-points. The sums over the Fermi surface are at 300 K, without spin–orbit coupling. The plasma frequency is Drude's, unscreened. All electrons are taken to have one mean free path λ, which isn't calculated. Correlations that make electrons heavier are left out."], "structure": {"cell": {"a": 3.353, "c": 13.978}, "sites": [["Zr", "2g", 0, 0, 0.3264], ["Zr", "2h", "1/3", "2/3", 0.1441], ["Cu", "1a", 0, 0, 0], ["Sn", "1d", "1/3", "2/3", 0.5], ["C", "2i", "2/3", "1/3", 0.2376]], "relaxed_in": "r²SCAN", "starting_structure": "a calculated one from the Open Quantum Materials Database"}, "values": {"plasma_frequency_eV": 3.38, "rms_fermi_velocity_1e5_m_per_s": 2.89, "resistivity_times_mean_free_path_1e-16_ohm_m2": 15.2, "lowest_plasma_frequency_eV": 2.38, "highest_plasma_frequency_eV": 3.78, "resistivity_times_mean_free_path_along_best_axis_1e-16_ohm_m2": 12.7, "resistivity_times_mean_free_path_along_worst_axis_1e-16_ohm_m2": 24.7}, "ground_state": {"method": "r²SCAN", "program": "dft", "energy_above_hull_meV_per_atom": 107, "magnetic_order": "none"}, "notes_on_the_results": {"notes": ["The plasma frequency is 3.78 eV in the ab plane and 2.38 along c, with a root mean square of 3.38. On their own k-mesh, these sums have 0.89 states per eV and atom at the Fermi level.", "The resistivity times λ is 12.7 × 10⁻¹⁶ Ω m² in the ab plane and 24.7 along c, with a harmonic mean of 15.2."]}, "run_times": {"this_property": ["r²SCAN single point with band energies, 2 runs (8 atoms, 432 k-points): 21 s (bands at 72 k-points) and 26 s (bands at 132 k-points) on 4 vCPUs (Intel Xeon).", "r²SCAN single point with band energies, 3 runs (8 atoms, 432 k-points): from 7 s (bands at 300 k-points) to 31 s (bands at 320 k-points) on 16 vCPUs, summing to 65 s.", "BoltzTraP2, band interpolation and Boltzmann transport, 3 runs (8 atoms): from 5 s (5 bands, 72 irreducible k-points) to 6 s (6 bands, 300 irreducible k-points) on 4 vCPUs (AMD EPYC), summing to 17 s.", "Together these used 22 vCPU-minutes."]}}